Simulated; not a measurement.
{"formula": "CaLaAl3O7", "space_group": "Cmm2", "property": "surface energy and band edges", "of": {"face": "(1 1 0)", "terminations": ["half a plane of LaO, with AlO at 0.14 Å beneath it as cut", "half a plane of LaO, with CaO at 1.37 Å beneath it as cut"]}, "method": {"name": "r²SCAN on a slab", "program": "dft"}, "notes": ["The cut leaves half of one plane on each side, and a face that ends in a whole plane can have very different values.", "The slab's two sides differ, so its energy and stress are their means, and any pair of numbers is in the order of the terminations.", "The slab is bare and stoichiometric. A learned potential (PET-OMat) chose its cut.", "The remaining notes are on the crystal's structure and ground state.", "The gap in r²SCAN is typically 20 to 30% too narrow, by our tests."], "caution": "Some of these results are doubtful; see the notes after them.", "values": {"mean_surface_energy_J_per_m2": null, "ionisation_energy_eV": null, "electron_affinity_eV": null}, "structure": {"cell": {"a": 10.894, "b": 11.169, "c": 5.151}, "sites": [["Ca", "4d", 0.1588, 0, 0], ["La", "4e", 0, 0.3353, 0.0237], ["Al", "4c", 0.25, 0.25, 0.5251], ["Al", "4d", 0.3523, 0, 0.5559], ["Al", "4e", 0, 0.1396, 0.4767], ["O", "2a", 0, 0, 0.3288], ["O", "2b", 0, 0.5, 0.6917], ["O", "4d", 0.3586, 0, 0.2191], ["O", "4e", 0, 0.1406, 0.813], ["O", "8f", 0.1238, 0.2151, 0.3284], ["O", "8f", 0.2126, 0.3755, 0.7154]], "relaxed_in": "r²SCAN", "starting_structure": "a calculated one from the Alexandria database", "slab": {"atoms": 144, "thickness_A": 23.4, "surface_cell": {"a": 5.15, "b": 15.6, "gamma": 90.0}}}, "ground_state": {"method": "r²SCAN", "program": "dft", "energy_above_hull_meV_per_atom": 13, "magnetic_order": "none"}, "notes_on_the_results": {"notes": ["Those differ slightly, which adds to the error of any difference between the runs, and can by itself fail a check.", "As cut, the slab has an electric field inside, from a polar cut or from charge that passes between its sides, and it wasn't relaxed. Another termination of this face needn't have one. Such a field tilts a slab's levels, and makes its energy depend on its thickness. So its figures are unreliable, and none is given as a value.", "The cut breaks 8.7 La–O (2.43 to 2.84 Å), 6.2 Ca–O (2.45 to 2.96 Å) and 5.0 Al–O (1.75 to 1.76 Å) bonds per nm², for the two new faces together."], "on_the_method": {"known_error": "None applies, since it gives no value."}}, "run_times": {"this_property": ["The learned potential PET-OMat, first guess at the structure, which DFT may not use (24 atoms): 12 s on 4 vCPUs (AMD EPYC).", "The learned potential PET-OMat, screening and relaxations of candidate slabs, 6 runs (at most 128 atoms): from 1.8 min (1 face) to 14 min (14 faces) on 16 vCPUs, summing to 34 min.", "r²SCAN single point, 24 runs: from 11 s (48 atoms, 32 k-points) to 6.5 min (144 atoms, 44 k-points, cell with vacuum) on 16 vCPUs, summing to 32 min.", "r²SCAN single point, 6 runs: from 16 s (24 atoms, 45 k-points) to 50 s (48 atoms, 20 k-points) on 4 vCPUs (Intel Xeon), summing to 3.0 min.", "r²SCAN relaxation in a fixed cell, 6 runs (cell with vacuum): from 19 s (48 atoms, 8 k-points, 6 steps) to 2.9 min (144 atoms, 4 k-points, 7 steps) on 16 vCPUs, summing to 6.5 min.", "r²SCAN single point with band energies, 3 runs (cell with vacuum): from 37 s (72 atoms, 8 k-points, bands at 18 k-points) to 4.2 min (144 atoms, 4 k-points, bands at 12 k-points) on 16 vCPUs, summing to 6.2 min.", "r²SCAN single point with band energies, 2 runs (24 atoms, bands at 1 k-point): 13 s (16 k-points) and 22 s (36 k-points) on 4 vCPUs (Intel Xeon).", "HSE06 single point with band energies (24 atoms, 16 k-points, bands at 1 k-point): 24 s on 16 vCPUs (AMD EPYC).", "HSE06 single point (96 atoms, 4 k-points, cell with vacuum): 2.8 min on 16 vCPUs (AMD EPYC).", "r²SCAN single point, 2 runs (72 atoms, cell with vacuum): 73 s (9 k-points) and 8.3 min (49 k-points) on 16 vCPUs.", "Together these used 25 vCPU-hours.", "These runs were for 8 cuts of its faces together."]}}